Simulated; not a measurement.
{"formula": "C14H11Br2N3O2", "space_group": "P-1", "property": "band gap", "method": {"name": "HSE06, without phonons or spin–orbit coupling, but for the values that name the coupling", "program": "dft", "known_error": ""}, "notes": ["HSE06's band edges were sought on its k-mesh, at points where the ground state's bands lie at or near their edges, and where its own levels pointed to a narrower gap. So a place that symmetry doesn't fix is usually taken from those bands, and is only rough.", "Coordinates of k are in the reciprocal axes of the conventional cell."], "structure": {"cell": {"a": 6.958, "b": 7.984, "c": 15.113, "alpha": 77.97, "beta": 86.81, "gamma": 63.68}, "sites": [["C", "2i", 0.0383, 0.0007, 0.1865], ["C", "2i", 0.0162, 0.3752, 0.6299], ["C", "2i", 0.0644, 0.8056, 0.8018], ["C", "2i", 0.1187, 0.6846, 0.968], ["C", "2i", 0.1618, 0.6501, 0.8804], ["C", "2i", 0.1775, 0.5744, 0.4148], ["C", "2i", 0.1764, 0.6613, 0.4865], ["C", "2i", 0.1907, 0.1565, 0.5301], ["C", "2i", 0.2003, 0.2394, 0.6004], ["C", "2i", 0.2082, 0.5378, 0.043], ["C", "2i", 0.3012, 0.4658, 0.8687], ["C", "2i", 0.3427, 0.3563, 0.0293], ["C", "2i", 0.3779, 0.3621, 0.3189], ["C", "2i", 0.3924, 0.3185, 0.9431], ["H", "2i", -0.009, 0.8762, 0.5978], ["H", "2i", 0.0253, 0.4407, 0.6844], ["H", "2i", 0.0127, 0.827, 0.9784], ["H", "2i", 0.1728, 0.5668, 0.1102], ["H", "2i", 0.2791, 0.2855, 0.3275], ["H", "2i", 0.3244, 0.6217, 0.5235], ["H", "2i", 0.3317, 0.0484, 0.5064], ["H", "2i", 0.3404, 0.4384, 0.8012], ["H", "2i", 0.3254, 0.4741, 0.2577], ["H", "2i", 0.502, 0.1768, 0.9339], ["H", "2i", 0.4547, 0.737, 0.6851], ["O", "2i", 0.0203, 0.0715, 0.3441], ["O", "2i", 0.3694, 0.4431, 0.396], ["N", "2i", 0.0033, 0.2086, 0.4877], ["N", "2i", 0.0699, 0.7699, 0.7216], ["N", "2i", 0.1236, 0.8429, 0.1795], ["Br", "2i", 0.4602, 0.1524, 0.1315], ["Br", "2i", 0.472, 0.1707, 0.6534]], "relaxed_in": "r²SCAN+rVV10", "starting_structure": "a measured one from the Crystallography Open Database"}, "values": {"band_gap_eV": 3.52, "gap_type": "indirect, but nearly direct", "valence_top_at": "zone-boundary point k = (0.5, 0, 0)", "conduction_bottom_at": "zone-boundary point k = (0, 0.5, 0.5)", "least_direct_gap_eV": 3.53, "least_direct_gap_at": "near k = (−0.29, 0.28, 0.3)", "band_gap_with_spin_orbit_eV": 3.52}, "ground_state": {"method": "r²SCAN+rVV10", "program": "dft", "energy_above_hull_meV_per_atom": 404, "band_gap_eV": 2.72, "magnetic_order": "none"}, "notes_on_the_results": {"notes": ["Spin–orbit coupling doesn't change the gap in r²SCAN on this structure, and so is taken not to change HSE06's."]}, "run_times": {"this_property": ["HSE06 single point with band energies (64 atoms, 12 k-points, bands at 9 k-points): 59 s on 32 vCPUs (Intel Xeon).", "r²SCAN single point, 2 runs (64 atoms): 9 s (18 k-points) and 42 s (72 k-points) on 16 vCPUs (Intel Xeon).", "r²SCAN single point with band energies, 2 runs (64 atoms, 18 k-points): 48 s (bands at 83 k-points) and 51 s (bands at 67 k-points) on 16 vCPUs (Intel Xeon).", "r²SCAN+SOC single point with band energies (64 atoms, 18 k-points, with a search for the band edges over many further k-points): 84 s on 16 vCPUs (Intel Xeon).", "Together these used 94 vCPU-minutes.", "Of these, the runs added for a study of the band edges with spin–orbit coupling (methods run: r²SCAN, r²SCAN+SOC) used 62 vCPU-minutes.", "A calculation may also rest on runs that weren't added for it."]}}